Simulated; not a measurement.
{"formula": "Rb2CaThSe4", "space_group": "P2/m", "property": "relaxed structure and formation energy", "method": {"name": "r²SCAN+rVV10", "program": "our DFT code"}, "notes": ["A learned potential took the relaxation's first steps, and DFT finished it. No distortion of lower symmetry was looked for, except any that an order of spins or orbitals brings, so the crystal may be unstable against one.", "The values with spin–orbit coupling rest on a further run, with no atom moved. All the others leave it out. In our tests on ThN and ThTe, the coupling raised the formation energy by 0.01 eV per atom in our DFT code, but by 0.06 and 0.03 in VASP.", "The hull is built from a list of measured and predicted phases of these elements, in the same method. Most of those were relaxed by a learned potential and then loosely by DFT, which in a few left the potential's cell as it was.", "In our tests the cohesive energies of Th to Cm missed by up to 1 eV per atom.", "A label such as Rb1 counts that element's sites, in the structure's order.", "The formation energy is relative to bcc Rb, fcc Ca, fcc Th and trigonal Se.", "Our list of phases has no other structure of this formula, so none was compared.", "Thorium has no stable isotope, so this crystal is radioactive.", "The gap in r²SCAN+rVV10 is typically 20 to 30% too narrow, by our tests."], "structure": {"cell": {"a": 7.443, "b": 4.361, "c": 8.273, "beta": 107.65}, "sites": [["Rb", "1a", 0, 0, 0], ["Rb", "1e", 0.5, 0.5, 0], ["Ca", "1f", 0, 0.5, 0.5], ["Th", "1g", 0.5, 0, 0.5], ["Se", "2m", 0.2425, 0, 0.6996], ["Se", "2n", 0.2722, 0.5, 0.2979]], "relaxed_in": "r²SCAN+rVV10", "before_relaxation": {"source": "a calculated one from the Alexandria database", "space_group": "P2/m", "cell": {"a": 7.538, "b": 4.407, "c": 8.378, "beta": 107.62}, "sites": [["Rb", "1a", 0, 0, 0], ["Rb", "1e", 0.5, 0.5, 0], ["Ca", "1f", 0, 0.5, 0.5], ["Th", "1g", 0.5, 0, 0.5], ["Se", "2m", 0.2431, 0, 0.6969], ["Se", "2n", 0.2751, 0.5, 0.3007]]}}, "values": {"formation_energy_eV_per_atom": -1.952, "energy_above_hull_meV_per_atom": 3, "cohesive_energy_eV_per_atom": 4.58, "band_gap_eV": 2.35, "gap_is_direct": false, "least_direct_gap_eV": 2.37, "density_g_per_cm3": 4.92, "volume_Å3_per_atom": 31.99, "magnetic_order": "none", "formation_energy_with_spin_orbit_eV_per_atom": -1.952, "band_gap_with_spin_orbit_eV": 2.27, "least_direct_gap_with_spin_orbit_eV": 2.27, "dimensions_of_bonding": 3, "is_polar": false, "nearest_neighbours_Å": {"Th–Se": 2.88, "Ca–Se": 2.99, "Rb–Se": 3.39}, "neighbours": {"Rb1": "6 Se (4 at 3.45 and 2 at 3.49 Å) [RbSe₆ octahedron, angles 78 to 102°]", "Rb2": "6 Se (2 at 3.39 and 4 at 3.42 Å) [RbSe₆ octahedron, angles 76 to 104°]", "Ca": "6 Se at 2.99 Å [CaSe₆ octahedron, angles 85 to 95°]", "Th": "6 Se (2 at 2.88 and 4 at 2.95 Å) [ThSe₆ octahedron, angles 85 to 95°]", "Se1": "1 Th at 2.88 Å, 2 Ca at 2.99 Å and 3 Rb (2 at 3.42 and 1 at 3.49 Å)", "Se2": "2 Th at 2.95 Å, 1 Ca at 2.99 Å and 3 Rb (1 at 3.39 and 2 at 3.45 Å)"}, "lowest_mixture_of_other_formulas": [{"formula": "Rb2ThSe3", "space_group": "C2/m", "share_of_atoms": 0.75, "formation_energy_eV_per_atom": -1.828, "structure_is_from": "Alexandria"}, {"formula": "CaSe", "space_group": "Fm-3m", "share_of_atoms": 0.25, "formation_energy_eV_per_atom": -2.337, "structure_is_from": "the Materials Project"}], "energy_above_that_mixture_meV_per_atom": 3}, "notes_on_the_results": {"notes": ["Through its 6 Se, Ca shares edges with 2 Ca and 4 Th. Through its 6 Se, Th shares edges with 4 Ca and 2 Th. That count leaves out Rb.", "No moments survive from a start with parallel spins.", "The band gap is indirect, from the zone-boundary point k = (0.5, 0, −0.5) to Γ. The least direct gap lies at Γ. Here k is in the reciprocal axes of the conventional cell."], "on_the_method": {"known_error": "On compounds with a large volume per atom in our tests, it missed measured formation enthalpies by 0.06 eV per atom and volumes by 1.7% on average. Its competing phases and elements may have used any of our builds. Put on one zero, their energies agreed within 0.13 meV per atom in nine of ten, but about one magnetic run in fifty ended in another state."}}, "run_times": {"relaxation_and_ground_state": ["The learned potential PET-MAD, first guess at the structure, which DFT may not use (8 atoms): 15 s on 4 vCPUs (AMD EPYC).", "Our DFT code, r²SCAN+rVV10 single point, 3 runs (8 atoms): from 11 s (32 k-points) to 23 s (144 k-points) on 4 vCPUs (Intel Xeon), summing to 55 s.", "Our DFT code, r²SCAN+rVV10 relaxation (8 atoms, 36 k-points, 5 steps): 28 s on 4 vCPUs (Intel Xeon).", "Our DFT code, r²SCAN+rVV10 single point with band energies (8 atoms, 36 k-points, bands at 100 k-points): 9 s on 16 vCPUs (Intel Xeon).", "Our DFT code, r²SCAN+rVV10 single point with band energies, 2 runs (8 atoms, 36 k-points): 18 s (bands at 10 k-points) and 21 s (bands at 20 k-points) on 4 vCPUs (Intel Xeon).", "Our DFT code, r²SCAN+rVV10+SOC single point with band energies (8 atoms, 32 k-points, bands at 13 k-points): 8 s on 16 vCPUs (AMD EPYC).", "Together these used 14 vCPU-minutes."]}}